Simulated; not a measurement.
{"film": "amorphous In–Ga–Zn oxide (In:Ga:Zn = 1:2:1)", "defect": "two H in an oxygen vacancy", "method": "Plane-wave PAW DFT in VASP 6.6.1, with the potentials In_d, Ga_d_GW, Zn, O and H, at 450 eV, in a periodic amorphous cell of about 72 metal atoms, made self-consistent at the one k-point (¼, ¼, ¼). Each run begins with a rough one in PBEsol, which in a charged cell gives a BRMIX warning, as it starts from neutral atoms. Every run is a single point at a structure that r²SCAN relaxed in our DFT code, in a cell that a learned potential had quenched. A defect's structure is a minimum from a search about one site. It needn't be the lowest there, nor its charge the stable one. The cell has one defect for about 100 O, and a uniform background cancels any charge. Its O are matched to the perfect film's by the least movement, which also names any vacant site, and a distance from the defect is from the nearest of that site and its H. r²SCAN and LAK are meta-GGAs, and HSE06 is a screened hybrid. A shift is a core electron's binding energy, as XPS sees it, less its element's mean in the perfect cell. An initial-state shift has no hole, and is that of the depth of r²SCAN's 1s level, for the metals too. A shift with the hole comes from the cost in total energy of taking an electron from one atom's O 1s, In 3d, Ga 2p or Zn 2p shell and out of the cell, while the valence electrons relax, without spin, and the atoms and the other core electrons are held. That cost less the 1s level's depth is set against its mean over eight O, or two atoms of that metal, drawn at random from the perfect cell, and the difference is added to the initial-state shift. A defect's cell is aligned with the perfect one on the levels of the half of the atoms that lie furthest from the defect. The atoms described are any hydroxyl's O, the nearest metal to any H on metal and, where electrons are trapped, the nearby metal or pair of metals whose spheres gain most s electrons in r²SCAN. Beside an H, those must also match the metals that hold the electrons in our DFT code. If that leaves no O or no metal, the most changed one is added, which is that within 4 Å whose 1s level the defect moves most, up or down. In, Ga and Zn count as bonded to O within 2.65, 2.35 and 2.5 Å, and to H within 2.45, 2.2 and 2.25, and H to O within 1.3.", "film's_making": "The film is modelled by 8 cubic, periodic and stoichiometric cells of 171 atoms, with no surface and no hydrogen of their own. A learned potential cooled each from a melt, at 10 K/ps from 1,900 to 700 K, at no pressure. r²SCAN relaxed the cells to zero pressure, though a cube keeps a shear stress of about 1 GPa, and aged them: it put a vacancy (neutral, and +2) or a proton at each O, or a hydride beside each metal atom, relaxed, undid that and relaxed again, and kept any form that was over 0.04 eV lower with no O–O or metal–metal bond. A wider search can still find lower ones. A sputtered or ALD film isn't made so, and its structure may differ.", "known_errors": "An initial-state shift can have the wrong sign beside a defect: in our first 450 or so defects, r²SCAN's hole added 0.4 to 1.0 eV at a hydroxyl, and took 0.3 to 1.0 eV from a metal with trapped electrons, 0.2 ± 0.1 from a hydride's metal and 0.1 ± 0.2 from an O beside a vacancy. Beside a charged defect that was alone, with no free carriers, the shifts would be roughly 0.2 eV higher for each positive charge and lower for each negative one, which can be 100% of them, and that isn't added. The few drawn atoms leave the zero of the shifts with a hole unsure by about 0.04 eV, or 8% of a shift of 0.5 eV. In five defects' cells, a cutoff of 600 eV or four k-points moved r²SCAN's shifts by at most 0.01 eV, or 2% of their mean size. Between gases, such shifts were within about 5% of those of PySCF with all electrons, though each metal had only two or three gases. No larger cell was tried, and no second code has repeated a film.", "lab_check": "Against hydroxyls' measured O 1s shifts in eight crystalline hydroxides and oxyhydroxides, r²SCAN's were 14% (0.16 eV) off on average, mostly too small, which passes our bar of 25%. LAK's and HSE06's were 12% off. In amorphous InGaZnO₄, ZnGa₂O₄ and ZnAl₂O₄, seven separations of O 1s from a metal's line, less the same in that metal's own oxide, were 92% (0.23 eV) off in r²SCAN, which misses that bar, though the sources themselves scatter by 0.1 to 0.3 eV. The shifts of metal–metal bonds in GaSe and InSe had the right sign and were 33% too small, but are too few for a test. No shift at a vacancy or a hydride was checked.", "series": "XPS shifts: pairs of H in oxygen vacancies in amorphous In–Ga–Zn oxide (In:Ga:Zn = 1:2:1)", "cell": {"name": "cell 6, site 161", "atoms_with_no_defect": "In18 Ga36 Zn18 O99", "side_Å": 13.02, "film's_density_g/cm³": 5.66}, "charge": "0", "hydrogen_is": "two H on metals", "metals_about_the_vacant_site_in_the_perfect_film": "InGaZn", "atoms_within_4_Å_of_the_defect_or_described_below,_by_their_numbers_in_this_cell,_xyz_in_Å": "the vacant site: -0.94 0.02 -0.44; H 170: 0.00 0.00 0.00; H 171: -1.94 -0.44 -0.50; Ga 32: -2.83 0.73 -1.09; Zn 59: -1.15 -0.69 1.19; In 15: 1.65 -0.15 -0.69; O 92: 2.12 -0.16 1.46; O 79: -1.12 0.88 2.28; O 74: -4.59 0.29 -0.33; O 85: -2.91 -1.40 1.91; O 142: 0.01 -2.10 1.88; O 102: -3.52 0.08 -2.79; O 72: 1.09 -1.90 -1.79; O 80: 1.25 1.38 -2.14; O 96: -1.72 2.02 -2.33; O 78: -2.90 2.35 -0.01; Ga 18: -1.59 2.38 1.39; O 161: -1.75 -2.40 -3.01; Ga 37: -0.22 1.39 -3.29; Ga 40: 1.83 -1.86 2.01; Zn 62: -4.85 -1.09 -2.09; O 143: -0.44 3.42 0.37; Ga 20: 0.02 -1.98 -3.27; Ga 47: 2.11 1.28 2.64; O 94: -0.40 -0.31 -4.02; Ga 23: -3.42 -3.15 1.61; O 121: 3.79 0.08 -0.69; O 105: 1.04 2.76 2.52; O 124: 2.43 -3.06 0.68; O 131: -4.82 -3.04 0.43", "atoms": [{"line": "O 1s of atom 92", "is": "the most changed O within 4 Å", "neighbours_(and_how_many_O_each_metal_has)": "Ga at 1.81 Å (4 O), Ga at 1.86 Å (4 O), In at 2.21 Å (4 O)", "from_the_defect_Å": 2.58, "in_the_perfect_film": "Ga at 1.85 Å (4 O), Ga at 1.90 Å (4 O), In at 2.10 Å (5 O)", "moved_from_there_Å": 0.43, "initial-state_shift_in_r²SCAN_eV": -0.04, "of_which_the_change_from_the_perfect_film_eV": -0.65, "shift_with_the_hole_eV": {"r²SCAN": 0.08, "LAK": 0.08, "HSE06": 0.09}}, {"line": "Zn 2p of atom 59", "is": "the nearest metal to an H on metal", "neighbours": "O at 1.92, 1.95 and 2.02 Å; H at 1.80 and 1.89 Å; nearest metal Ga at 3.11 Å", "from_the_defect_Å": 1.79, "in_the_perfect_film": "O at 1.93, 1.94, 1.95 and 1.97 Å; nearest metal Ga at 3.10 Å", "moved_from_there_Å": 0.16, "initial-state_shift_in_r²SCAN_eV": 0.33, "of_which_the_change_from_the_perfect_film_eV": 0.78, "shift_with_the_hole_eV": {"r²SCAN": -0.06, "LAK": -0.11, "HSE06": -0.06}}, {"line": "Ga 2p of atom 32", "is": "the nearest metal to an H on metal", "neighbours": "O at 1.95, 1.95, 1.97 and 2.11 Å; H at 1.58 Å; nearest metal Zn at 2.87 Å", "from_the_defect_Å": 1.58, "in_the_perfect_film": "O at 1.85, 1.92, 1.94, 2.05 and 2.14 Å; nearest metal Zn at 2.89 Å", "moved_from_there_Å": 0.36, "initial-state_shift_in_r²SCAN_eV": 0.37, "of_which_the_change_from_the_perfect_film_eV": 0.1, "shift_with_the_hole_eV": {"r²SCAN": 0.04, "LAK": 0.08, "HSE06": 0.04}}], "other_atoms_within_4_Å": {"columns": "the atom (and its neighbours), its distance from the defect in Å, its initial-state shift in r²SCAN, and the change in that from the perfect film, in eV", "rows": ["In 15 (4 O and 1 H, was 5 O) 1.80 0.34 -0.32", "O 79 (GaZn2) 2.69 -0.24 0.13", "O 74 (In2GaZn) 2.76 -0.17 -0.05", "O 85 (Ga2Zn) 2.77 0.08 -0.07", "O 142 (Ga2Zn) 2.82 0.15 0.01", "O 102 (InGaZn2) 2.83 0.17 0.04", "O 72 (InGaZn) 2.83 0.05 -0.20", "O 80 (InGa2) 2.84 0.31 -0.27", "O 96 (InGa2Zn) 2.86 0.39 0.11", "O 78 (In2Ga2) 2.99 0.26 0.06", "Ga 18 (4 O) 3.06 -0.19 -0.01", "O 161 (InGa2) 3.18 -0.12 0.04", "Ga 37 (4 O) 3.24 -0.05 -0.05", "Ga 40 (4 O) 3.30 0.12 -0.25", "Zn 62 (4 O) 3.38 0.46 0.14", "O 143 (InGa2) 3.47 0.07 0.07", "Ga 20 (4 O) 3.59 -0.10 -0.03", "Ga 47 (4 O) 3.62 -0.28 -0.13", "O 94 (InGa2) 3.63 0.28 -0.01", "Ga 23 (4 O) 3.74 0.07 -0.03", "O 121 (InGa2) 3.85 0.15 0.27", "O 105 (InGa2) 3.88 -0.17 -0.04", "O 124 (Ga2Zn2) 3.97 0.64 -0.12", "O 131 (In3Ga) 3.99 0.02 0.02"]}, "initial-state_shifts_in_r²SCAN_of_the_cell's_98_O": {"mean_change_from_the_perfect_film_of_the_17_within_4_Å_eV": -0.04, "greatest_eV": {"here": 1.05, "at_the_same_sites_in_the_perfect_film": 1.08}, "number_over_+0.8_eV": {"here": 4, "at_the_same_sites_in_the_perfect_film": 3}}, "mean_seconds_for_one_hole_on_16_vCPUs,_with_the_last_two_starting_from_r²SCAN's_orbitals": {"the start in PBEsol": 282, "r²SCAN": 468, "LAK": 483, "HSE06": 2572}, "run_times": ["r²SCAN ground state, with core levels and field gradients, in VASP, 2 runs (171 to 172 atoms): 711 to 1,251 s each on 16 vCPUs (AMD EPYC).", "single points with a core hole in r²SCAN, then LAK, then HSE06, in VASP, 3 runs (172 atoms): 2,831 to 4,416 s each on 16 vCPUs (AMD EPYC, Intel Xeon).", "LAK ground state, with core levels and field gradients, in VASP (172 atoms): 952 s on 16 vCPUs (Intel Xeon).", "HSE06 ground state, with core levels and field gradients, in VASP (172 atoms): 2,922 s on 16 vCPUs (AMD EPYC)."]}